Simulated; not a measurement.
{"formula": "RbCeScSe5", "space_group": "Cmcm", "property": "spin–orbit splittings at the band edges", "method": {"name": "r²SCAN with spin–orbit coupling", "program": "dft", "known_error": "In our tests on 11 semiconductors with no atom heavier than tellurium, r²SCAN's split-off energies were typically 5% under the measured ones (in Carrier and Wei, arXiv:cond-mat/0403409), while its gaps are usually too narrow, and its spin splittings have had only one test against measurement (Sakano et al., arXiv:1205.3005)."}, "notes": ["The bands, and so the gap, were made self-consistent with spin–orbit coupling, with no atom moved.", "The crystal has an inversion, which with time reversal keeps every level twofold, so no band's spins are split.", "Coordinates of k are in the reciprocal axes of the conventional cell.", "The remaining notes are on the crystal's structure and ground state.", "r²SCAN leaves the 4f electron of trivalent Ce at the Fermi level, which can make an insulator a metal. A partly filled 4f shell has several states in r²SCAN, and a calculation can end in one that is up to 0.1 eV per atom above the lowest."], "caution": "The crystal's structure or ground state is in some doubt; see the notes after the results.", "values": {"r²SCAN_gap_without_the_coupling_eV": 0.48, "r²SCAN_gap_with_the_coupling_eV": 0.35, "valence_top_at": "Γ", "conduction_bottom_at": "near k = (0.5, 0.17, 0)", "valence_spin_splitting_meV": 0, "valence_spin_splitting_coefficient_α_eV_Å": 0, "conduction_spin_splitting_meV": 0, "conduction_spin_splitting_coefficient_α_eV_Å": 0}, "structure": {"cell": {"a": 4.025, "b": 20.662, "c": 10.584}, "sites": [["Rb", "4c", 0, 0.1552, 0.25], ["Ce", "4c", 0, 0.3767, 0.25], ["Sc", "4a", 0, 0, 0], ["Se", "4c", 0, 0.9787, 0.25], ["Se", "8f", 0, 0.2113, 0.6383], ["Se", "8f", 0, 0.4119, 0.5185]], "relaxed_in": "r²SCAN+rVV10", "starting_structure": "a guess, made by putting other elements into another crystal's structure, and relaxing or resizing it with learned potentials"}, "ground_state": {"method": "r²SCAN+rVV10", "program": "dft", "energy_above_hull_meV_per_atom": 0, "magnetic_order": "none"}, "notes_on_the_results": {"notes": ["Without the coupling, neither edge is a threefold level that lies clear of the other bands, so no split-off energy is given.", "The remaining notes are on the crystal's structure and ground state.", "In r²SCAN+rVV10, a gap as narrow as this crystal's is often half the real one, or less.", "Its Ce comes out tetravalent, with no moment, which is doubtful in a compound without N, O, F or Cl: in our tests Ce was trivalent in all 30 such compounds that had a gap and a measured structure, though most of their formulas ask for that. So the real crystal, if it exists, may have moments on Ce, and then a narrower gap or none, whatever the method's usual error."]}, "run_times": {"this_property": ["r²SCAN single point, 2 runs (16 atoms): 19 s (24 k-points) and 42 s (120 k-points) on 4 vCPUs (Intel Xeon).", "r²SCAN single point with band energies, 2 runs (16 atoms, 81 k-points): 15 s (bands at 26 k-points) and 27 s (bands at 87 k-points) on 16 vCPUs (Intel Xeon).", "r²SCAN single point with band energies (16 atoms, 81 k-points, bands at 7 k-points): 29 s on 4 vCPUs (Intel Xeon).", "r²SCAN+SOC single point with band energies (16 atoms, 40 k-points, with a search for the band edges over many further k-points): 41 s on 16 vCPUs (Intel Xeon).", "Together these used 28 vCPU-minutes."]}}